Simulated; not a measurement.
{"formula": "C2H4CdIN5", "space_group": "P2_1/c", "property": "band gap under pressure", "method": {"name": "r²SCAN+rVV10, from cells of slightly less and more volume with the shape and atoms relaxed, at 0 K", "program": "dft", "known_error": "In our tests of r²SCAN on nine mostly stiff crystals without moments, the gap's dE/d ln V was on average 1.0 eV from the measured one and its dE/dP 7 meV per GPa, though a soft crystal's error per GPa can be many times that."}, "notes": ["Its molecules, chains or layers are only weakly bound to one another, so the modulus, and any slope per GPa, is rough.", "The slopes leave out spin–orbit coupling, which can change them.", "The remaining notes are on the crystal's structure and ground state.", "The gap in r²SCAN+rVV10 is typically 20 to 30% too narrow, by our tests."], "structure": {"cell": {"a": 7.044, "b": 9.802, "c": 10.692, "beta": 108.94}, "sites": [["Cd", "4e", 0.2129, 0.0744, 0.1421], ["C", "4e", 0.0243, 0.6649, 0.7732], ["C", "4e", 0.1901, 0.2411, 0.3924], ["N", "4e", 0.0432, 0.6047, 0.6665], ["N", "4e", 0.098, 0.1663, 0.9423], ["N", "4e", 0.1173, 0.2357, 0.2594], ["N", "4e", 0.1358, 0.6359, 0.8992], ["N", "4e", 0.3361, 0.1529, 0.4648], ["H", "4e", 0.091, 0.6788, 0.9708], ["H", "4e", 0.1987, 0.5418, 0.9207], ["H", "4e", 0.3898, 0.1743, 0.563], ["H", "4e", 0.4514, 0.1427, 0.4275], ["I", "4e", 0.3791, 0.5678, 0.2678]], "relaxed_in": "r²SCAN+rVV10", "starting_structure": "a measured one from the Crystallography Open Database"}, "values": {"gap_slope_with_pressure_meV_per_GPa": 57.6, "gap_slope_with_log_volume_eV": -1.08, "least_direct_gap_slope_with_log_volume_eV": -1.59, "hydrostatic_bulk_modulus_GPa": 18.8}, "ground_state": {"method": "r²SCAN+rVV10", "program": "dft", "energy_above_hull_meV_per_atom": 71, "band_gap_eV": 3.58, "band_gap_with_spin_orbit_eV": 3.57, "magnetic_order": "none"}, "notes_on_the_results": {"notes": ["With 2% less and more volume (steps of 0.02 in ln V), and the shape and atoms relaxed, the pressure changes by +0.40 and −0.35 GPa, which is a bulk modulus of 18.8 GPa. Each 1% of volume changes a by 0.28%, b by 0.44% and c by 0.22%, and the angles too.", "The r²SCAN+rVV10 gap changes by +21 meV when squeezed and by −22 meV when stretched, so dE/d ln V is −1.08 eV and dE/dP is 57.6 meV per GPa.", "The least direct gap changes by +32 meV when squeezed and by −32 meV when stretched, so its dE/d ln V is −1.59 eV and its dE/dP is 84.6 meV per GPa."]}, "run_times": {"this_property": ["r²SCAN+rVV10 relaxation in a fixed cell, 9 runs (52 atoms, 60 k-points): from 17 s (1 step) to 3.2 min (9 steps) on 16 vCPUs, summing to 14 min.", "r²SCAN+rVV10 single point with band energies, 3 runs (52 atoms, 20 k-points): from 17 s to 31 s (both of those: bands at 24 k-points) on 16 vCPUs, summing to 72 s.", "Together these used 4.2 vCPU-hours."]}}